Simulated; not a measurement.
{"formula": "Zn", "space_group": "P6_3/mmc", "property": "sound speeds, the Debye temperature, and rough estimates of the thermal conductivity", "method": {"name": "Christoffel's equation for sound, starting from the crystal as relaxed in r²SCAN+D3", "program": "dft", "run_in": "r²SCAN+D3", "by_quantity": ["Debye temperature, longitudinal speed of sound, transverse speed of sound: r²SCAN+D3, from the elastic constants"], "in_general": "The elastic constants, from strained cells in the ground state's own method, give the speeds and the Debye temperature. Cahill's model gives the conductivity of a glass, and Slack's formula a rough one for the crystal, with no scattering calculated and the anharmonicity guessed from Poisson's ratio. In our test on 51 measured crystals, with r²SCAN's elastic constants, Slack's was typically off by a factor of 2.6, either way. The ground state's own program gives the stresses. Our own scripts fit the elastic constants to them, and apply the published formulas."}, "values": {"longitudinal_sound_speed_of_a_polycrystal_in_km/s": 4.47, "shear_sound_speed_of_a_polycrystal_in_km/s": 2.52, "Debye_mean_of_the_sound_speeds_in_km/s": 2.74, "highest_sound_speed_in_any_direction_in_km/s": 5.23, "lowest_sound_speed_in_any_direction_in_km/s": 1.84, "acoustic_impedance_of_a_polycrystal_in_MRayl": 34.9, "Debye_temperature_from_the_elastic_constants_in_K": 339, "least_lattice_thermal_conductivity_at_300_K_by_Cahill's_model_in_W/(m_K)": 0.84, "lattice_thermal_conductivity_at_300_K_by_Slack's_formula_in_W/(m_K)": null}, "structure": {"cell": {"a": 2.61, "c": 4.721}, "sites": [["Zn", "2c", "1/3", "2/3", 0.25]], "relaxed_in": "r²SCAN+D3", "starting_structure": "a measured one from the Crystallography Open Database"}, "notes_on_the_results": {"notes": ["Sound, from the elastic constants by the DFT code's r²SCAN+D3: in a polycrystal 4.47 km/s lengthwise and 2.52 in shear, from a bulk modulus of 90.0 GPa, a shear modulus of 49.4 GPa and a density of 7.79 g/cm³. Its acoustic impedance is 34.9 MRayl.", "The three waves' speeds in km/s are 5.23, 3.20 and 2.59 along a; 3.20, 2.59 and 2.59 along c. Over all directions they range from 1.84 to 5.23.", "Debye temperature: 339 K, from a mean speed of 2.74 km/s, which is over the single crystal's directions and weights the slowest waves most.", "Cahill's model gives 0.84 W/(m K) at 300 K for the conductivity that its lattice would have as a glass, which is roughly the least that it could have.", "In r²SCAN+D3 it is a metal, whose electrons carry and scatter heat, so Slack's estimate is left out."]}, "run_times": {"this_calculation": ["r²SCAN+D3 relaxation in a fixed cell for the elastic constants, 4 runs (2 atoms, 16,337 k-points): from 3 s (1 step) to 20 s (2 steps) on 16 vCPUs (AMD EPYC), summing to 41 s."]}}